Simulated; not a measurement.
{"formula": "CoNi2Ir3", "space_group": "C2/m", "property": "band gap", "method": {"name": "HSE06, without phonons or spin–orbit coupling", "program": "dft", "known_error": "In our tests HSE06 closed several narrow gaps, of up to 0.3 eV, and an optical one of 0.75 eV. A zero can also be false where the real crystal has a lower symmetry."}, "notes": ["The remaining notes are on the crystal's structure and ground state.", "r²SCAN puts the magnetic metals Cr, Fe and Co too low in energy beside many of their compounds, so one that has been made can seem unstable, most of all where that element is among its competing phases.", "r²SCAN can give a metal moments that are too large, or that the real one lacks, and can choose the wrong order."], "values": {"band_gap_eV": 0.0}, "structure": {"cell": {"a": 11.37, "b": 2.648, "c": 5.189, "beta": 101.39}, "sites": [["Co", "2a", 0, 0, 0], ["Ni", "4i", 0.3348, 0, 0.6679], ["Ir", "2c", 0, 0, 0.5], ["Ir", "4i", 0.333, 0, 0.1663]], "relaxed_in": "r²SCAN", "starting_structure": "a calculated one from the Alexandria database"}, "ground_state": {"method": "r²SCAN", "program": "dft", "energy_above_hull_meV_per_atom": 34, "band_gap_eV": 0.0, "band_gap_with_spin_orbit_eV": 0.0, "magnetic_order": "ferromagnetic"}, "notes_on_the_results": {"notes": ["Neither spin has a gap at the Fermi level in HSE06."]}, "run_times": {"this_property": ["HSE06 single point with band energies (6 atoms, 200 k-points, bands at 13 k-points, spin-polarised): 29 s on 16 vCPUs (AMD EPYC).", "HSE06 single point (6 atoms, 200 k-points, spin-polarised): 39 s on 16 vCPUs (AMD EPYC).", "Together these used 18 vCPU-minutes."]}}